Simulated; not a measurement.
{"formula": "Sc2Te3", "space_group": "C2/c", "property": "spin–orbit splittings at the band edges", "method": {"name": "r²SCAN with spin–orbit coupling", "program": "dft", "known_error": "In our tests on 11 semiconductors with no atom heavier than tellurium, r²SCAN's split-off energies were typically 5% under the measured ones (in Carrier and Wei, arXiv:cond-mat/0403409), while its gaps are usually too narrow, and its spin splittings have had only one test against measurement (Sakano et al., arXiv:1205.3005)."}, "notes": ["The bands, and so the gap, were made self-consistent with spin–orbit coupling, with no atom moved.", "The remaining notes are on the crystal's structure and ground state.", "With spin–orbit coupling a gap in r²SCAN+rVV10 is usually too narrow, so it needn't be nearer the real one than the gap without."], "caution": "The crystal's structure or ground state is in some doubt; see the notes after the results.", "values": {"r²SCAN_gap_without_the_coupling_eV": 0.19, "r²SCAN_gap_with_the_coupling_eV": 0.0}, "structure": {"cell": {"a": 7.188, "b": 12.359, "c": 7.095, "beta": 109.49}, "sites": [["Sc", "4e", 0, 0.25, 0.25], ["Sc", "4e", 0, 0.5861, 0.25], ["Te", "4c", 0.25, 0.25, 0], ["Te", "8f", 0.2468, 0.4162, 0.5005]], "relaxed_in": "r²SCAN+rVV10", "starting_structure": "a calculated one from the Alexandria database"}, "ground_state": {"method": "r²SCAN+rVV10", "program": "dft", "energy_above_hull_meV_per_atom": 40, "magnetic_order": "none"}, "notes_on_the_results": {"notes": ["With the coupling any gap is under 0.05 eV in this functional, so there are no band edges to tell of.", "HSE06 with the coupling keeps a gap, of 0.19 eV.", "The remaining notes are on the crystal's structure and ground state.", "The crystal lies 40 meV per atom above another structure of this formula, a measured one (COD 9008008) in space group Fddd.", "In r²SCAN+rVV10, a gap as narrow as this crystal's is often half the real one, or less."]}, "run_times": {"this_property": ["r²SCAN single point, 2 runs (10 atoms): 8 s (36 k-points) and 15 s (135 k-points) on 4 vCPUs (AMD EPYC).", "r²SCAN single point with band energies (10 atoms, 100 k-points, bands at 151 k-points): 13 s on 16 vCPUs (AMD EPYC).", "r²SCAN single point with band energies (10 atoms, 100 k-points, bands at 10 k-points): 14 s on 4 vCPUs (AMD EPYC).", "r²SCAN+SOC single point with band energies (10 atoms, 60 k-points, with a search for the band edges over many further k-points): 17 s on 16 vCPUs (AMD EPYC).", "Together these used 10 vCPU-minutes."]}}